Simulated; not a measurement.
{"formula": "EuAl2Se4", "space_group": "Cccm", "property": "band gap", "method": {"name": "HSE06, without phonons or spin–orbit coupling", "program": "our DFT code", "known_error": "In our tests on three rock-salt chalcogenides of divalent europium, HSE06's gap was 1 to 1.5 eV narrower than the measured one, and we have no test on its other compounds."}, "notes": ["With divalent europium this gap depends on the code: VASP's is usually about 0.3 eV narrower than our DFT code's.", "HSE06 with spin–orbit coupling isn't set up here for magnets.", "Coordinates of k are in the reciprocal axes of the conventional cell.", "The remaining notes are on the crystal's structure and ground state.", "r²SCAN can make the volume of a compound of divalent Eu 5% too small.", "r²SCAN puts europium's filled 4f states too high, so the real gap may be much wider than r²SCAN's.", "r²SCAN+rVV10 can choose the wrong magnetic order, or give one to a crystal that really has none."], "caution": "The crystal's structure or ground state is in some doubt; see the notes after the results.", "structure": {"cell": {"a": 6.209, "b": 10.79, "c": 10.825}, "sites": [["Eu", "4a", 0, 0, 0.25], ["Al", "8l", 0.0012, 0.2595, 0], ["Se", "8k", 0.25, 0.25, 0.1692], ["Se", "8l", 0.236, 0.9187, 0]], "relaxed_in": "r²SCAN+rVV10", "starting_structure": "a calculated one from the Materials Project"}, "values": {"band_gap_eV": 3.09, "gap_type": "direct", "valence_top_at": "zone-boundary point k = (0, 1, 0)", "conduction_bottom_at": "zone-boundary point k = (0, 1, 0)", "least_direct_gap_eV": 3.09, "band_gap_with_spin_orbit_eV": null}, "ground_state": {"method": "r²SCAN+rVV10", "program": "our DFT code", "energy_above_hull_meV_per_atom": 0, "band_gap_eV": 1.12, "magnetic_order": "ferromagnetic", "kind_of_order_is_decided_in_this_method": false}, "notes_on_the_results": {"notes": ["Both edges belong to the majority spin.", "The valence bands are as high at Γ, to within 0.01 eV.", "The remaining notes are on the crystal's structure and ground state.", "The magnetic order is undecided, since the lowest states are too close to rank with confidence.", "The gap depends on the order: in r²SCAN+rVV10 and on the same k-points, another state, with opposed spins and no net moment, has a gap that is 0.14 eV wider."]}, "run_times": {"this_property": ["Our DFT code, HSE06 single point with band energies (14 atoms, 24 k-points, bands at 5 k-points, spin-polarised): 64 s on 16 vCPUs (AMD EPYC)."]}}